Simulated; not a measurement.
{"formula": "V3Cr3Si2", "space_group": "Pmm2", "property": "magnetic ground state among collinear orders", "method": {"name": "r²SCAN", "program": "dft", "known_error": "On metals of V to Ni other than oxides and halides in our tests, it told rightly whether a magnet has a net moment or is an antiferromagnet in 82 of 96, made strong magnets' net moments 14% too large on average, and gave moments to 13 of 22 that have no magnetic order. Its competing phases and elements may have used any of our builds. Put on one zero, their energies agreed within 0.13 meV per atom in nine of ten, but about one magnetic run in fifty ended in another state."}, "notes": ["The moments are spins alone, and a site's is that within a sphere whose radius is about 0.4 of its atom's shortest bond.", "A label such as Cr2 counts that element's sites, in the structure's order.", "r²SCAN puts the magnetic metals Cr, Fe and Co too low in energy beside many of their compounds, so one that has been made can seem unstable, most of all where that element is among its competing phases.", "Plain r²SCAN's moments in the antiferromagnetic metals that we tested were about right where the measured ones are large, but 1 to 2 μB too high where those are about 2 μB or less. Plain r²SCAN also gives moments, small or large, to many metals that have no magnetic order."], "caution": "Some of these results are doubtful; see the notes after them.", "structure": {"cell": {"a": 4.565, "b": 4.591, "c": 4.58}, "sites": [["V", "1a", 0, 0, 0], ["V", "2f", 0.2502, 0.5, 0.2528], ["Cr", "1a", 0, 0, 0.5019], ["Cr", "2h", 0.5, 0.2493, 0.7526], ["Si", "1b", 0, 0.5, 0.7519], ["Si", "1c", 0.5, 0, 0.2539]], "relaxed_in": "r²SCAN", "starting_structure": "a calculated one from the Open Quantum Materials Database"}, "values": {"magnetic_order": "antiferromagnetic", "kind_of_order_is_decided_in_this_method": true, "net_moment_μB_per_formula_unit": 0.0, "site_moments_μB": {"Cr2": [0.97, -0.97]}, "list_of_orders": [{"order": "the ground state's order (spins opposed in all of the Cr2–Cr2 pairs at 2.29 Å and 2/3 at 4.57 Å)", "energy_meV_per_magnetic_atom": -6.6}, {"order": "spins opposed in all of the Cr2–Cr2 pairs at 2.29 Å and none at 4.57 Å (0.3 μB on Cr)", "energy_meV_per_magnetic_atom": -0.2}, {"order": "no moments", "energy_meV_per_magnetic_atom": 0}]}, "ground_state": {"method": "r²SCAN", "program": "dft", "energy_above_hull_meV_per_atom": 10}, "notes_on_the_results": {"notes": ["By their coarse meshes of k-points, the list's energies can be several meV off.", "Another structure of this formula, one from the Materials Project in space group R32, lies 5 meV per atom below the crystal.", "Spins are opposed in all of the Cr2–Cr2 pairs at 2.30 Å. DFT often gives a metal weak moments that the real one lacks, so this one's may not be real.", "This is the lowest state found from 20 collinear starts. The list's distances and energies, per magnetic atom, are from rougher runs with fewer k-points, on the structure relaxed from parallel spins. With the two compared states relaxed and with the full k-points, this state lies 7.6 meV per magnetic atom below the state without moments. The atoms that count as magnetic here are 2/3 of the Cr."]}}